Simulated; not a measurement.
{"formula": "PdIrO4", "space_group": "P2/m", "property": "Mössbauer parameters", "of": {"nucleus": "193Ir"}, "method": {"name": "r²SCAN", "program": "dft", "known_error": "These runs use the DFT code's usual PAW data, as the ground state did."}, "notes": ["The hyperfine field rests on the calculated magnetic order, leaves out its orbital and dipolar parts, which can be as large, and isn't given as a value. It has hardly been tested at this nucleus, and may be several times off.", "Spin–orbit coupling is left out, which can move the gradients at and beside Ir. In our tests it moved some heavy elements' by next to nothing, and Bi's in Bi₂Se₃ by over half.", "The gradients are those of the magnetic state, whose order, uneven filling of the orbitals or slight distortion can give a site a gradient or an asymmetry that the structure's symmetry forbids.", "The gradient at Ir depends on how its open d shell is filled, which spin–orbit coupling, left out here, can change. In our tests on four salts of Fe with nearly degenerate d orbitals, the splittings were mostly 1.6 to 3 times too large.", "The remaining notes are on the crystal's structure and ground state.", "Without a U, r²SCAN can turn an insulating oxide or halide with moments into a metal.", "The magnetic orders were compared without spin–orbit coupling, which is strong on Ir, and can change which is lowest.", "r²SCAN can give a metal moments that are too large, or that the real one lacks, and can choose the wrong order."], "caution": "The crystal's structure or ground state is in some doubt; see the notes after the results.", "values": {"sites": {"Ir": {"isomer_shift_mm_per_s": -0.4, "quadrupole_splitting_mm_per_s": 2.73, "Vzz_1e21_V_per_m2": 17.4, "asymmetry": 0.32, "Vzz_axis": "at 90° to its shortest bond (to O)", "contact_hyperfine_field_T": null}}}, "structure": {"cell": {"a": 4.431, "b": 3.162, "c": 4.568, "beta": 90.34}, "sites": [["Pd", "1a", 0, 0, 0], ["Ir", "1h", 0.5, 0.5, 0.5], ["O", "2m", 0.2841, 0, 0.6617], ["O", "2n", 0.2284, 0.5, 0.1719]], "relaxed_in": "r²SCAN", "starting_structure": "a calculated one, made by putting other elements into a structure from the Materials Project or the Crystallography Open Database and relaxing it with the learned potential PET-OMat"}, "ground_state": {"method": "r²SCAN", "program": "dft", "energy_above_hull_meV_per_atom": 0, "magnetic_order": "antiferromagnetic"}, "notes_on_the_results": {"notes": ["The parameters are for atoms at rest. Velocities are for the γ ray of 73 keV. The splitting has the sign of eQVzz, for the ground level's tabulated quadrupole moment Q of +751 mb (Stone, IAEA, INDC(NDS)-0833, 2021).", "At Ir the calculation gives a contact hyperfine field of size 31.1 T.", "By Löwdin's projections in the DFT code, Ir's d orbitals hold 6.88 electrons, and dxy + dx²−y² − (dxz + dyz)/2 − dz² is −0.15, with z along the axis of Vzz. These counts move charge from anions to cations, so they compare only between sites with like neighbours, and to about 0.03 electron. A positive imbalance makes Vzz more positive, but uneven p orbitals, which aren't counted, often outweigh it.", "The isomer shift is against Ir metal, from the density at the nucleus by a straight line that is fitted to the measured shifts of 7 sites. So few sites make the known error itself unsure, and five of them are complex ions, which we calculated in salts of our own choice.", "The remaining notes are on the crystal's structure and ground state.", "The crystal's relaxation began in space group Cmmm with 6 atoms in the primitive cell, and didn't keep that symmetry.", "Against the structure on which the magnetic orders were first compared, the lowest one's relaxation strains the crystal by up to 1.6% and shifts atoms by up to 0.18 Å."]}, "run_times": {"this_property": ["r²SCAN single point with electric field gradients (12 atoms, 1,400 k-points, spin-polarised): 43 s on 16 vCPUs (Intel Xeon).", "r²SCAN single point with electric field gradients on a coarser k-mesh as a check (12 atoms, 702 k-points, spin-polarised): 50 s on 16 vCPUs (Intel Xeon).", "r²SCAN single point (12 atoms, 640 k-points, spin-polarised): 35 s on 16 vCPUs (AMD EPYC).", "Together these used 34 vCPU-minutes."]}}